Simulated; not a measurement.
{"formula": "V3S", "space_group": "P4_2/nbc", "property": "dilute substitutional solute", "of": {"solute": "Mn"}, "method": {"name": "r²SCAN supercell, relaxed in a fixed cell and corrected for its strain", "program": "dft", "known_error": "In pure non-magnetic metals, plain r²SCAN missed 22 measured heats of solution by 0.13 eV on average and up to 0.5, 32 changes of volume by 0.6 Å³ and up to 3.8, with transition metals' the worst, and 18 bindings with a vacancy by 0.07 eV and up to 0.2, and all three heats at saturation were 0.3 to 0.7 eV too high; no compound was checked."}, "notes": ["One atom of Mn took the place of one of S or V in a supercell of 96 atoms that repeats every 9.3 Å, and the atoms were relaxed in the fixed cell. Each of four unlike sites was calculated.", "An element's sites are numbered in the order in which the structure lists them."], "values": {"replaces": "S", "heat_of_solution_from_its_element_eV": 0.17, "chemical_potential_of_the_replaced_atom_for_that_heat_from_its_element_eV": -2.64, "heat_of_solution_at_saturation_eV": 0.62, "change_of_volume_Å3_per_solute_atom": 2.9}, "structure": {"origin_choice": 2, "cell": {"a": 9.277, "c": 4.624}, "sites": [["V", "8h", 0.6026, 0.25, 0], ["V", "8j", 0.0471, 0.0471, 0.25], ["V", "8j", 0.6603, 0.6603, 0.25], ["S", "8i", 0.541, 0.25, 0.5]], "relaxed_in": "r²SCAN", "starting_structure": "a calculated one from the Materials Project"}, "ground_state": {"method": "r²SCAN", "program": "dft", "energy_above_hull_meV_per_atom": 32, "magnetic_order": "none"}, "notes_on_the_results": {"notes": ["Its heat of solution on S is 0.17 eV, counted from antiferromagnetic δ-Mn (space group Im-3m, lower in r²SCAN than its usual form). By these energies the host lies above a mixture of other phases, and so can't grow in equilibrium. The conditions that those would set stand in for its growth, with a chemical potential, counted from the element at 0 K, of −2.64 eV for S. The heat would be 0.51 eV on V2, 0.76 eV on V3 and 0.92 eV on V1. At saturation the heat on S is 0.62 eV, with chemical potentials, counted from the elements at 0 K, of −0.45 eV for Mn and −2.64 eV for S, in equilibrium with solid VS from the Materials Project and solid VMn from the Materials Project. The higher the heat at saturation, the less dissolves. The host lies 32 meV per atom above its competing phases of other formulas, and is taken as level with them for the chemical potentials, which is a convention: setting them by the host and some of those phases could move a heat by many times that much.", "With the Mn on S, relaxing moves the nearest atoms: 8 V by under 0.01 Å on average. The Mn ends 0.05 Å off the site, and as nearest neighbours has 8 V at 2.34 to 2.39 Å. By the cell's stress and the host's bulk modulus, each atom of Mn would swell the crystal by 2.9 Å³, or 24% of a mean atom's volume. The Mn has next to no moment.", "On V2 the Mn would change the volume by +0.0 Å³, has a moment of 2.87 μB, and has 2 S at 2.34 Å and 7 V at 2.62 to 2.72 Å. On V3 it would change the volume by −0.5 Å³, has a moment of 2.58 μB, and has 2 S at 2.35 Å and 6 V at 2.37 to 2.81 Å. On V1 it would change the volume by +0.8 Å³, has a moment of 2.88 μB, and has 4 S at 2.40 Å and 5 V at 2.62 to 2.79 Å.", "No site between the atoms was calculated. Each cell was relaxed again after the Mn had been pushed 0.3 Å off its place, so that no symmetry could hold it. That gained no more than 0.02 eV. A lower form may still have been missed. Zero-point motion and the entropy of vibrations are left out."]}, "run_times": {"this_property": ["Choice of a supercell: 3 s on 16 vCPUs (AMD EPYC).", "r²SCAN single point (32 atoms, 450 k-points): 31 s on 16 vCPUs (AMD EPYC).", "r²SCAN single point, 10 runs: from 27 s (32 atoms, 450 k-points) to 17 min (96 atoms, 150 k-points, spin-polarised) on 16 vCPUs (AMD EPYC), summing to 66 min.", "r²SCAN relaxation in a fixed cell, 17 runs (96 atoms, 18 k-points): from 80 s (4 steps) to 7.1 min (spin-polarised, 5 steps) on 16 vCPUs (AMD EPYC), summing to 57 min.", "Together these used 33 vCPU-hours.", "Its runs, timed or not, include those on the perfect crystal, but not any shared ones behind its elements' energies and its competing phases."]}}